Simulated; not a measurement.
{"formula": "BaAl2O4", "space_group": "P6_3", "property": "surface energy and band edges", "of": {"face": "(0 0 0 1)", "terminations": ["BaO, with Ba3O3 at 0.10 Å beneath it as cut", "3 Al, with AlO3 at 0.15 Å beneath it as cut"]}, "method": {"name": "r²SCAN on a slab, with HSE06 for the band edges that are marked so", "program": "dft", "known_error": "In our tests on ten faces, ionisation energies were on average 0.4 eV off in HSE06 and 0.8 in r²SCAN, and up to 1.1 and 1.7 too low (MgO), and seven faces' affinities 0.3 and 0.4 eV off on average, and up to 0.9 and 1.2; the surface energy is untested."}, "notes": ["The band edges are the crystal's own, and leave out the face's states in the gap, which either side may hold.", "The cut breaks 12.7 Ba–O (2.67 to 3.01 Å) and 4.2 Al–O (1.75 to 1.76 Å) bonds per nm², for the two new faces together.", "The slab's two sides differ, so its energy and stress are their means, and any pair of numbers is in the order of the terminations.", "The slab is bare and stoichiometric. A learned potential (PET-OMat) chose its cut and starting positions, from which r²SCAN relaxed it, with its middle held. A reconstruction may have been missed.", "The remaining notes are on the crystal's structure and ground state.", "The gap in r²SCAN is typically 20 to 30% too narrow, by our tests."], "values": {"mean_surface_energy_J_per_m2": 1.21, "ionisation_energy_eV": [5.18, 6.56], "electron_affinity_eV": [0.42, 1.8], "ionisation_energy_hse06_eV": [5.91, 7.31], "electron_affinity_hse06_eV": [0.11, 1.51], "filled_surface_states_above_valence_top_eV": 0.8, "mean_tensile_surface_stress_averaged_over_directions_N_per_m": 0.0, "outer_atoms_move_out_from_slab_middle_A": [{"O": -0.06, "Ba": -0.1}, {"Al": -0.33}]}, "structure": {"cell": {"a": 10.458, "c": 8.789}, "sites": [["Ba", "2a", 0, 0, 0], ["Ba", "6c", 0.0077, 0.5009, 0.0121], ["Al", "2b", "1/3", "2/3", 0.2018], ["Al", "2b", "1/3", "2/3", 0.8009], ["Al", "6c", 0.1539, 0.3281, 0.7048], ["Al", "6c", 0.1552, 0.3311, 0.3181], ["O", "2b", "1/3", "2/3", 1.0013], ["O", "6c", -0.0031, 0.8197, 0.7342], ["O", "6c", -0.0004, 0.3136, 0.8006], ["O", "6c", 0.1112, 0.3212, 0.5114], ["O", "6c", 0.1818, 0.6846, 0.7439], ["O", "6c", 0.1792, 0.5009, 0.2565]], "relaxed_in": "r²SCAN", "starting_structure": "a measured one from the Crystallography Open Database", "slab": {"atoms": 168, "thickness_A": 26.4, "surface_cell": {"a": 10.46, "b": 10.46, "gamma": 120.0}}}, "ground_state": {"method": "r²SCAN", "program": "dft", "energy_above_hull_meV_per_atom": 0, "magnetic_order": "none"}, "notes_on_the_results": {"notes": ["Another cut of this face gives 1.2 J/m², as the mean of its two sides."]}, "run_times": {"this_property": ["The learned potential PET-OMat, first guess at the structure, which DFT may not use (56 atoms): 11 s on 4 vCPUs (Intel Xeon).", "The learned potential PET-OMat, screening and relaxations of candidate slabs, 4 runs: from 4.0 min (at most 128 atoms, 1 face) to 12 min (at most 200 atoms, 5 faces) on 16 vCPUs (AMD EPYC), summing to 28 min.", "r²SCAN single point, 18 runs: from 19 s (112 atoms, 4 k-points, cell with vacuum) to 16 min (168 atoms, 24 k-points, cell with vacuum) on 16 vCPUs (Intel Xeon), summing to 48 min.", "r²SCAN single point, 6 runs: from 25 s (56 atoms, 12 k-points) to 2.0 min (112 atoms, 4 k-points, cell with vacuum) on 4 vCPUs, summing to 6.0 min.", "r²SCAN relaxation in a fixed cell, 3 runs (112 atoms, 4 k-points, cell with vacuum): from 5 s (5 steps) to 6 s (7 steps) on one H100 GPU, summing to 16 s.", "r²SCAN relaxation in a fixed cell, 7 runs (4 k-points, cell with vacuum): from 63 s (168 atoms, 5 steps) to 4.0 min (168 atoms, 9 steps) on 16 vCPUs, summing to 18 min.", "r²SCAN single point with band energies, 5 runs (168 atoms, cell with vacuum): from 2.8 min (4 k-points, bands at 6 k-points) to 7.8 min (4 k-points, bands at 14 k-points) on 16 vCPUs, summing to 26 min.", "r²SCAN single point with band energies (56 atoms, 12 k-points, bands at 1 k-point): 37 s on 4 vCPUs (Intel Xeon).", "HSE06 single point with band energies (56 atoms, 12 k-points, bands at 1 k-point): 42 s on 32 vCPUs (AMD EPYC).", "HSE06 single point, 4 runs (112 atoms, cell with vacuum): from 70 s to 6.3 min (both of those: 4 k-points) on 16 vCPUs, summing to 13 min.", "Together these used 36 vCPU-hours and 16 s of an H100.", "These runs were for 5 cuts of its faces together."]}}